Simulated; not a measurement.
{"material": "YGa on ZnO(10-10)", "family": "contacts to zinc oxide and gallium oxide", "design": {"semiconductor": "ZnO", "face": "(10-10)", "contact": "YGa"}, "name": "YGa on ZnO(10-10)", "semiconductor": "ZnO", "semiconductor_face": "(10-10)", "contact": "YGa", "contact_structure": "relaxed from COD 2310244", "contact_space_group": "Cmcm", "spin": "none, so any magnetic order is left out", "terminating_element": null, "segregated_element": null, "method": "Periodic cells of alternating semiconductor and contact, each with two interfaces and its own orientation of the contact, which takes the strain. The learned potential PET-MAD chose each cell's endings and arrangement. Our DFT code then relaxed all but the semiconductor's middle in r²SCAN (PAW, 480 eV). A barrier joins r²SCAN's Fermi level to the bulk's HSE06 band edges through the electrostatic potential in that middle, with spin–orbit coupling in the valence edge. It and the interface energy are means of the cell's two interfaces. The interface energy is against the bulk semiconductor and the strained contact, whose strain energy is the learned potential's, at the chemical potentials given, which are in the middle of any range that is left free, and against the pure element for any added atoms. That with no reservoir has each cell at the potentials that favour it least, of those that the two crystals allow. A relaxation has settled once its forces are under 0.12 eV/Å and the next step promises under 0.03 eV, or once they are under 0.35 eV/Å and two steps have gained under 0.03 eV.", "check_against_measurements": {"summary": "This method failed its comparison with measurements on such contacts. Against published electron barriers of 28 contacts on ZnO and β-Ga₂O₃, it was 0.57 eV off (root mean square), and 0.28 eV too low on average. The difference between two contacts was 0.75 eV off, which is worse than the 0.25 eV of predicting none, as it makes barriers vary with the metal far more than measured ones do. Compounds and interface energies are unchecked. That comparison came before the search was made to favour stoichiometric faces, and a rerun of most of its cases was still worse than predicting none. The calculated gaps of ZnO and β-Ga₂O₃ are only 2.50 and 4.19 eV, against a measured 3.35 (as quoted in Allen's thesis, University of Canterbury, 2008) and 4.88 (as quoted by Mock et al., Physical Review B 96, 245205, 2017), so hole barriers are probably too low. So these values are this method's, and aren't known to be a real contact's.", "properties": {}}, "notes": ["every interface is clean and at 0 K; the search lets the outer 3 to 4 Å of each crystal mix, which for a reactive metal can take up most or all of the contact, as that may be only 11 Å thick", "the search is short and can miss the lowest arrangement, and the barriers have no image lowering or band bending", "the k-mesh is shifted to leave out the zone's centre, so states at a band's very edge aren't sampled; a negative barrier means that the Fermi level lies in the band, and its size is rough", "VASP supplied the band edges' small steps from the k-mesh to the true extrema, and the spin–orbit shift", "in choosing the cells, any more or less O than a stoichiometric face has was priced at whichever end of the semiconductor's range of chemical potentials favours it least"], "caution": "Some of these results are doubtful; see the notes after them.", "electron_barrier_eV": -0.35, "hole_barrier_eV": 2.85, "hse06_band_gap_eV": 2.5, "interface_energy_J_per_m2": -1.44, "interface_energy_with_no_reservoir_J_per_m2": -0.48, "values_are": "means over the cells", "cells_without_a_result": 0, "barrier_standard_error_eV": 0.27, "barrier_standard_error_is": "from the 0.27 eV by which such a contact's cells usually scatter", "chemical_potentials_against_the_elements_eV": {"Zn": -1.64, "O": -1.64, "Y": -0.78, "Ga": -0.78}, "cells": [{"contact_face": "(001)", "contact_strains_percent": [-0.5, -3.6], "area_angstrom2": 67.7, "formula": "Ga20O67Y22Zn63", "electron_barrier_eV": -0.35, "hole_barrier_eV": 2.85, "interface_energy_J_per_m2": -1.44, "rough_electron_barriers_at_the_semiconductors_upper_and_lower_faces_from_the_field_in_its_middle_eV": [-0.24, -0.46], "k_mesh": [4, 4, 1], "largest_force_eV_per_angstrom": 0.094, "relaxation_settled": true, "thickest_mixed_layer_angstrom": 3.6, "contact_atoms": 42, "contact_atoms_over_3.6_angstrom_from_the_semiconductors": 21, "structure_from_the_learned_potential": {"lattice_angstrom": [[6.478, 5.226, 0.0], [-6.478, 5.226, 0.0], [-1.311, 2.77, 37.404]], "species": ["Ga", "Y", "Ga", "Ga", "O", "Y", "Ga", "Ga", "Y", "Y", "O", "Y", "Y", "Zn", "O", "O", "O", "Zn", "O", "Zn", "O", "O", "O", "Zn", "Zn", "Zn", "O", "Zn", "O", "O", "O", "Zn", "Zn", "Zn", "Zn", "O", "O", "O", "O", "O", "Zn", "Zn", "Zn", "Zn", "Zn", "O", "Zn", "O", "Zn", "O", "Zn", "O", "Zn", "O", "Zn", "O", "Zn", "O", "Zn", "O", "Zn", "O", "Zn", "O", "Zn", "O", "Zn", "O", "Zn", "O", "Zn", "O", "Zn", "O", "Zn", "O", "Zn", "O", "Zn", "O", "Zn", "O", "Zn", "O", "Zn", "O", "Zn", "O", "Zn", "O", "Zn", "O", "Zn", "O", "Zn", "O", "Zn", "O", "Zn", "O", "Zn", "O", "Zn", "O", "Zn", "O", "Zn", "O", "Zn", "Zn", "Zn", "Zn", "O", "O", "O", "O", "O", "Zn", "Zn", "O", "Zn", "O", "O", "Zn", "Zn", "O", "O", "Zn", "Y", "Zn", "O", "O", "O", "Zn", "O", "O", "O", "Zn", "Zn", "Zn", "Zn", "Y", "Y", "Y", "Ga", "Ga", "Ga", "O", "Ga", "Y", "Y", "Ga", "Ga", "Y", "Ga", "Ga", "Ga", "Y", "Y", "Y", "Y", "Y", "Y", "Ga", "Ga", "Ga", "Ga", "Ga", "Ga", "Y", "Y", "Y"], "cartesian_positions_angstrom": [[-1.12, 4.422, -15.246], [-5.444, 4.622, -14.427], [-1.308, 1.876, -14.357], [1.12, 6.977, -14.357], [-2.189, 7.967, -14.03], [3.292, 4.703, -14.138], [-3.919, 6.905, -13.814], [5.715, 5.623, -12.518], [-0.986, 7.654, -12.304], [0.499, 3.49, -12.383], [2.041, 5.163, -12.204], [3.128, 7.165, -11.826], [-4.886, 5.321, -10.664], [-1.546, 5.126, -10.64], [-1.781, 3.046, -10.42], [1.708, 8.312, -10.406], [1.455, 2.93, -10.4], [4.888, 5.109, -10.333], [-1.542, 8.314, -10.273], [1.668, 4.941, -10.134], [3.254, 5.853, -9.446], [-3.167, 5.748, -9.42], [0.064, 5.713, -9.374], [-3.212, 7.733, -9.401], [0.098, 7.69, -9.278], [-0.21, 2.485, -9.319], [0.004, 0.5, -9.251], [-3.228, 2.649, -9.106], [3.221, 3.208, -7.578], [-0.035, 3.189, -7.516], [0.022, 8.397, -7.481], [-0.017, 5.172, -7.459], [-3.223, 5.24, -7.47], [3.248, 5.186, -7.466], [0.016, 10.373, -7.372], [-3.243, 3.255, -7.342], [1.625, 5.807, -6.568], [4.847, 5.82, -6.546], [-4.838, 5.848, -6.545], [-1.612, 5.848, -6.558], [1.61, 2.602, -6.56], [-1.643, 7.824, -6.553], [1.598, 7.779, -6.462], [-1.594, 2.571, -6.467], [1.618, 5.214, -4.646], [1.621, 3.236, -4.712], [-1.621, 5.241, -4.652], [-1.614, 3.259, -4.663], [4.856, 5.214, -4.632], [-1.624, 8.463, -4.71], [-4.852, 5.238, -4.644], [1.614, 8.482, -4.662], [0.0, 2.62, -3.74], [0.0, 0.64, -3.74], [-3.239, 2.62, -3.74], [3.239, 5.866, -3.74], [3.239, 2.62, -3.74], [-3.239, 5.866, -3.74], [0.0, 7.846, -3.74], [0.0, 5.866, -3.74], [3.239, 5.233, -1.87], [3.239, 3.253, -1.87], [0.0, 5.233, -1.87], [0.0, 3.253, -1.87], [0.0, 0.008, -1.87], [0.0, 8.479, -1.87], [-3.239, 5.233, -1.87], [-3.239, 3.253, -1.87], [1.619, 2.62, -0.935], [-4.858, 5.866, -0.935], [-1.619, 2.62, -0.935], [4.858, 5.866, -0.935], [-1.619, 7.846, -0.935], [-1.619, 5.866, -0.935], [1.619, 7.846, -0.935], [1.619, 5.866, -0.935], [4.858, 5.233, 0.935], [-1.619, 8.479, 0.935], [1.619, 5.233, 0.935], [1.619, 3.253, 0.935], [-4.858, 5.233, 0.935], [1.619, 8.479, 0.935], [-1.619, 5.233, 0.935], [-1.619, 3.253, 0.935], [3.239, 2.62, 1.87], [-3.239, 5.866, 1.87], [0.0, 2.62, 1.87], [0.0, 0.64, 1.87], [0.0, 7.846, 1.87], [0.0, 5.866, 1.87], [-3.239, 2.62, 1.87], [3.239, 5.866, 1.87], [0.0, 0.008, 3.74], [0.0, 8.479, 3.74], [3.239, 5.233, 3.74], [3.239, 3.253, 3.74], [-3.239, 5.233, 3.74], [-3.239, 3.253, 3.74], [0.0, 5.233, 3.74], [0.0, 3.253, 3.74], [-1.624, 7.839, 4.65], [-1.622, 5.859, 4.693], [1.623, 2.629, 4.668], [-4.852, 5.872, 4.672], [1.62, 7.839, 4.641], [1.62, 5.859, 4.688], [-1.62, 2.623, 4.651], [4.854, 5.869, 4.667], [4.828, 5.192, 6.48], [-4.805, 5.204, 6.487], [1.647, 5.212, 6.522], [-1.662, 5.22, 6.531], [1.612, 8.452, 6.539], [-1.643, 3.24, 6.55], [-1.63, 8.443, 6.555], [1.655, 3.232, 6.584], [0.007, 0.673, 7.34], [-0.005, 7.756, 7.413], [-0.006, 2.678, 7.433], [-0.006, 5.774, 7.473], [3.225, 7.809, 7.47], [3.26, 5.818, 7.513], [-3.254, 5.841, 7.556], [-3.218, 7.832, 7.553], [0.045, 5.1, 9.285], [-0.027, 8.42, 9.277], [-3.293, 3.251, 9.323], [3.16, 5.175, 9.36], [0.046, 0.129, 9.396], [-3.128, 5.221, 9.412], [-0.027, 3.031, 9.446], [3.328, 3.187, 9.469], [1.571, 5.908, 10.234], [1.578, 7.894, 10.325], [-1.5, 5.745, 10.384], [4.715, 5.835, 10.421], [-4.662, 5.92, 10.515], [-1.772, 2.704, 10.515], [1.686, 2.8, 10.555], [-1.548, 7.793, 10.542], [1.833, 6.242, 12.324], [-0.823, 5.104, 12.367], [4.586, 5.235, 12.541], [-4.698, 5.45, 12.655], [-0.091, 8.05, 12.725], [-2.848, 2.902, 12.755], [1.938, 3.568, 12.85], [-0.111, 1.053, 13.07], [-2.572, 4.485, 14.774], [-0.292, 2.235, 14.844], [-2.454, 7.496, 14.881], [-0.27, 9.517, 15.02], [1.845, 4.45, 15.062], [1.827, 7.383, 14.974], [-0.324, 7.984, 17.049], [-2.489, 2.874, 16.91], [1.878, 2.806, 17.043], [-0.327, 5.076, 17.0], [4.051, 5.111, 16.986], [-4.65, 5.092, 16.991], [-0.33, 2.175, 19.07], [-2.453, 7.436, 19.028], [1.855, 7.396, 19.02], [-0.334, 9.641, 19.047], [-2.485, 4.43, 18.981], [1.879, 4.443, 19.064], [-0.18, 8.056, 21.152], [-2.49, 2.916, 21.054], [1.818, 2.912, 21.149], [-0.354, 5.126, 21.014], [3.915, 5.051, 21.368], [-4.633, 5.128, 20.968]]}, "structure_relaxed_in_r2scan": {"lattice_angstrom": [[6.478, 5.226, 0.0], [-6.478, 5.226, 0.0], [-1.296, 2.674, 37.433]], "species": ["Ga", "Y", "Ga", "Ga", "O", "Y", "Ga", "Ga", "Y", "Y", "O", "Y", "Y", "Zn", "O", "O", "O", "Zn", "O", "Zn", "O", "O", "O", "Zn", "Zn", "Zn", "O", "Zn", "O", "O", "O", "Zn", "Zn", "Zn", "Zn", "O", "O", "O", "O", "O", "Zn", "Zn", "Zn", "Zn", "Zn", "O", "Zn", "O", "Zn", "O", "Zn", "O", "Zn", "O", "Zn", "O", "Zn", "O", "Zn", "O", "Zn", "O", "Zn", "O", "Zn", "O", "Zn", "O", "Zn", "O", "Zn", "O", "Zn", "O", "Zn", "O", "Zn", "O", "Zn", "O", "Zn", "O", "Zn", "O", "Zn", "O", "Zn", "O", "Zn", "O", "Zn", "O", "Zn", "O", "Zn", "O", "Zn", "O", "Zn", "O", "Zn", "O", "Zn", "O", "Zn", "O", "Zn", "O", "Zn", "Zn", "Zn", "Zn", "O", "O", "O", "O", "O", "Zn", "Zn", "O", "Zn", "O", "O", "Zn", "Zn", "O", "O", "Zn", "Y", "Zn", "O", "O", "O", "Zn", "O", "O", "O", "Zn", "Zn", "Zn", "Zn", "Y", "Y", "Y", "Ga", "Ga", "Ga", "O", "Ga", "Y", "Y", "Ga", "Ga", "Y", "Ga", "Ga", "Ga", "Y", "Y", "Y", "Y", "Y", "Y", "Ga", "Ga", "Ga", "Ga", "Ga", "Ga", "Y", "Y", "Y"], "cartesian_positions_angstrom": [[-1.13, 4.398, -15.323], [-5.505, 4.703, -14.467], [-1.265, 1.878, -14.407], [1.122, 7.099, -14.397], [-2.232, 8.036, -14.154], [3.22, 4.754, -14.169], [-3.897, 6.926, -13.852], [5.672, 5.637, -12.523], [-1.086, 7.682, -12.368], [0.493, 3.462, -12.345], [2.082, 5.095, -12.181], [3.086, 7.127, -11.841], [-4.881, 5.343, -10.668], [-1.523, 5.143, -10.662], [-1.773, 3.082, -10.418], [1.731, 8.343, -10.411], [1.472, 2.911, -10.373], [4.896, 5.13, -10.336], [-1.533, 8.325, -10.282], [1.677, 4.93, -10.128], [3.25, 5.861, -9.436], [-3.154, 5.755, -9.414], [0.087, 5.711, -9.358], [-3.187, 7.73, -9.404], [0.103, 7.679, -9.319], [-0.22, 2.48, -9.32], [0.02, 0.499, -9.239], [-3.214, 2.672, -9.126], [3.227, 3.214, -7.578], [-0.036, 3.182, -7.508], [0.026, 8.389, -7.498], [-0.015, 5.169, -7.469], [-3.216, 5.241, -7.485], [3.249, 5.195, -7.485], [0.024, 10.364, -7.379], [-3.246, 3.253, -7.346], [1.632, 5.804, -6.557], [4.851, 5.816, -6.545], [-4.83, 5.849, -6.541], [-1.609, 5.848, -6.55], [1.615, 2.601, -6.569], [-1.634, 7.824, -6.564], [1.595, 7.775, -6.472], [-1.597, 2.568, -6.471], [1.619, 5.212, -4.656], [1.62, 3.234, -4.707], [-1.621, 5.24, -4.661], [-1.616, 3.259, -4.656], [4.855, 5.213, -4.644], [-1.622, 8.462, -4.707], [-4.851, 5.236, -4.656], [1.614, 8.481, -4.659], [0.0, 2.62, -3.74], [0.0, 0.64, -3.74], [-3.239, 2.62, -3.74], [3.239, 5.866, -3.74], [3.239, 2.62, -3.74], [-3.239, 5.866, -3.74], [0.0, 7.846, -3.74], [0.0, 5.866, -3.74], [3.239, 5.233, -1.87], [3.239, 3.253, -1.87], [0.0, 5.233, -1.87], [0.0, 3.253, -1.87], [0.0, 0.008, -1.87], [0.0, 8.479, -1.87], [-3.239, 5.233, -1.87], [-3.239, 3.253, -1.87], [1.619, 2.62, -0.935], [-4.858, 5.866, -0.935], [-1.619, 2.62, -0.935], [4.858, 5.866, -0.935], [-1.619, 7.846, -0.935], [-1.619, 5.866, -0.935], [1.619, 7.846, -0.935], [1.619, 5.866, -0.935], [4.858, 5.233, 0.935], [-1.619, 8.479, 0.935], [1.619, 5.233, 0.935], [1.619, 3.253, 0.935], [-4.858, 5.233, 0.935], [1.619, 8.479, 0.935], [-1.619, 5.233, 0.935], [-1.619, 3.253, 0.935], [3.239, 2.62, 1.87], [-3.239, 5.866, 1.87], [0.0, 2.62, 1.87], [0.0, 0.64, 1.87], [0.0, 7.846, 1.87], [0.0, 5.866, 1.87], [-3.239, 2.62, 1.87], [3.239, 5.866, 1.87], [0.0, 0.008, 3.74], [0.0, 8.479, 3.74], [3.239, 5.233, 3.74], [3.239, 3.253, 3.74], [-3.239, 5.233, 3.74], [-3.239, 3.253, 3.74], [0.0, 5.233, 3.74], [0.0, 3.253, 3.74], [-1.624, 7.838, 4.66], [-1.622, 5.858, 4.688], [1.624, 2.628, 4.681], [-4.851, 5.871, 4.67], [1.621, 7.839, 4.656], [1.62, 5.858, 4.684], [-1.621, 2.623, 4.664], [4.854, 5.868, 4.663], [4.833, 5.193, 6.49], [-4.813, 5.201, 6.499], [1.648, 5.22, 6.534], [-1.66, 5.223, 6.541], [1.613, 8.449, 6.54], [-1.648, 3.244, 6.548], [-1.634, 8.444, 6.545], [1.651, 3.239, 6.58], [0.006, 0.673, 7.353], [-0.011, 7.763, 7.438], [-0.01, 2.679, 7.443], [-0.005, 5.775, 7.482], [3.224, 7.815, 7.503], [3.263, 5.824, 7.514], [-3.256, 5.848, 7.552], [-3.219, 7.838, 7.564], [0.054, 5.091, 9.311], [-0.061, 8.486, 9.254], [-3.304, 3.274, 9.338], [3.132, 5.181, 9.379], [0.027, 0.191, 9.439], [-3.111, 5.236, 9.421], [-0.032, 3.014, 9.439], [3.32, 3.198, 9.458], [1.561, 5.967, 10.222], [1.532, 7.96, 10.326], [-1.484, 5.764, 10.38], [4.669, 5.855, 10.435], [-4.636, 5.925, 10.522], [-1.793, 2.712, 10.553], [1.699, 2.797, 10.575], [-1.548, 7.812, 10.551], [1.828, 6.314, 12.267], [-0.821, 5.116, 12.383], [4.573, 5.235, 12.559], [-4.702, 5.353, 12.651], [-0.134, 8.07, 12.707], [-2.76, 2.894, 12.83], [1.885, 3.615, 12.851], [-0.085, 1.038, 13.013], [-2.523, 4.511, 14.807], [-0.285, 2.22, 14.777], [-2.449, 7.52, 14.867], [-0.245, 9.553, 15.016], [1.866, 4.437, 15.106], [1.83, 7.351, 14.944], [-0.32, 7.97, 17.023], [-2.493, 2.903, 16.899], [1.904, 2.791, 17.043], [-0.316, 5.057, 17.005], [4.069, 5.13, 17.006], [-4.66, 5.092, 17.007], [-0.318, 2.173, 19.051], [-2.448, 7.408, 19.025], [1.869, 7.398, 18.982], [-0.343, 9.615, 19.051], [-2.489, 4.422, 18.986], [1.904, 4.423, 19.057], [-0.208, 8.042, 21.126], [-2.488, 2.895, 21.028], [1.802, 2.896, 21.163], [-0.336, 5.108, 20.976], [3.938, 5.065, 21.312], [-4.637, 5.099, 21.002]]}}], "notes_on_the_results": {"notes": ["in cell 1 one or more of the contact's atoms have at least four O neighbours, as in their oxide, which the mixed layer's thickness can miss; the barrier is that of this reacted interface", "at electron barriers under 0.37 eV the Fermi level is inside r²SCAN's own conduction band, whose electrons may hold the barrier up", "in its cell the two crystals have mixed, so the interface isn't abrupt: the barrier there is that of the mixed layer found, and not of the contact's own crystal and face, and the interface energy includes the heat of that reaction, as far as this thin cell and short search let it go", "the search could add or remove atoms at the chemical potentials given, as if from a reservoir, and the interface energy includes what that gained; had the two crystals been their only source, with pure elements left over, the same cells would give −0.48 J/m², or less if those elements reacted in turn"]}, "run_times": ["structure search with the learned potential PET-MAD (172 atoms): 845 s on 16 vCPUs (AMD EPYC).", "r²SCAN relaxation in our DFT code (172 atoms): 163 s on 16 vCPUs (AMD EPYC).", "r²SCAN single point in our DFT code (172 atoms): 996 s on 16 vCPUs (AMD EPYC)."]}